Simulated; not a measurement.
{"material": "amorphous Sn₆₅Hf₂₁Ge₁₄ oxide", "family": "amorphous oxide semiconductors", "design": {"base": "Sn", "second": "Hf", "second_percent": 21, "third": "Ge", "third_percent": 14, "fourth": null, "fourth_percent": 0}, "nominal_atomic_percent": {"Ge": 4.67, "Hf": 7.0, "O": 66.67, "Sn": 21.67}, "method": "One cell of this glass, which learned potentials quenched from the melt and DFT then relaxed. One cell's values scatter about the glass's. Springs kept the hot anions from pairing. So fast a quench leaves more disorder than a real glass has, and the composition may really crystallise or unmix. VASP then calculated the cells in r²SCAN+rVV10 at one k-point, without spin. A cell counts as relaxed if no force is over 0.15 eV/Å. A learned potential proposes how the ions follow a strain or a field, and directions in which it slides are pinned. That can leave one cell's modulus a fifth too high. The moduli are Voigt's averages, an upper bound. Neighbours are counted within 1.32 times the cation's usual distance to its three nearest anions, and their means are over the cations. The mean bond length averages each kind of bond's median. The formation energy is from the elements' crystals and molecules, whose runs had their own cutoff and k-meshes, with no correction. The electrons' responses are plain r²SCAN's. The spectrum is of independent electrons on a finer mesh, with the empty bands raised by HSE06's shift. Tauc's line is fitted where α is 30,000 to 200,000 per cm, and no gap is given where it ends well below the cells' lowest transitions. The index is at 633 nm, from ε∞ in a finite field, with that spectrum's dispersion.", "check_against_measurements": {"summary": "Against measurements on dense films and bulk glasses of oxides and oxynitrides, this method's mean error, and its root-mean-square error in a change, were: density 1% low and 5% (45 cases); Young's modulus 18% low and 21% (29 cases); index 1% high and 3% (34 cases); dielectric constant κ 3% low and 37% (76 cases); Tauc gap 13% low and 23% (31 cases, and 1 with no value). Over amorphous materials of all sorts, they were 1% high and 2% for 50 bond lengths, and 1% high and 13% for 53 coordination numbers. No formation energy or thermal conductivity was compared.", "properties": {"density": {"bar": "met", "least_change_taken_as_resolved": "12%"}, "Young's modulus": {"bar": "missed, with an error in a change of 21% (23% among films), against a bar of 11% and 64% for predicting no change", "least_change_taken_as_resolved": "26%"}, "refractive index": {"bar": "missed, with an error in a change of 4.1% among films, against a bar of 3.5% and 19% for predicting no change", "least_change_taken_as_resolved": "7%"}, "dielectric constant κ": {"bar": "missed, with an error in a change of 37% (45% among films), against a bar of 15% and 90% for predicting no change", "least_change_taken_as_resolved": "57%"}, "mean bond length": {"bar": "missed, with an error in a change of 2.7% among films, against a bar of 2% and 22% for predicting no change", "least_change_taken_as_resolved": "4%"}, "mean coordination number": {"bar": "missed, with an error in a change of 13% (15% among films), against a bar of 10% and 69% for predicting no change", "least_change_taken_as_resolved": "17%"}}}, "atoms_in_the_cell": {"Ge": 5, "Hf": 7, "O": 68, "Sn": 22}, "density_g_per_cm3": 6.511, "youngs_modulus_gpa": 102.105, "mean_coordination": 5.676, "mean_bond_length_angstrom": 2.046, "formation_energy_ev_per_atom": -2.111, "static_dielectric_constant": 12.965, "refractive_index": 1.98, "tauc_gap_ev": 3.124, "bulk_modulus_gpa": 90.035, "shear_modulus_gpa": 38.942, "electronic_dielectric_constant": 3.774, "hse06_gap_between_levels_at_gamma_ev": 2.895, "failures": [], "structure_from_the_learned_potential": {"cubic_cell_side_angstrom": 11.097, "positions_angstrom": {"Ge": [[2.342, 10.226, 10.06], [5.204, 0.695, 3.399], [0.464, 6.748, 6.085], [8.731, 7.851, 6.527], [1.481, 2.851, 2.361]], "Hf": [[2.479, 10.39, 2.466], [3.078, 7.607, 7.995], [6.655, 2.486, 0.956], [7.768, 2.613, 9.126], [9.8, 4.008, 1.262], [6.89, 5.787, 8.444], [6.811, 5.847, 0.594]], "O": [[5.61, 3.389, 4.584], [8.551, 0.611, 9.63], [9.673, 0.422, 4.526], [10.397, 3.047, 6.283], [8.207, 2.595, 2.471], [2.727, 9.74, 4.488], [3.527, 3.806, 9.987], [6.04, 9.408, 0.617], [3.289, 8.221, 2.393], [8.415, 8.549, 4.879], [3.367, 0.489, 9.735], [0.078, 7.759, 11.011], [10.285, 0.137, 0.565], [8.922, 5.775, 0.483], [3.125, 3.647, 2.177], [0.552, 5.078, 6.714], [1.87, 3.081, 8.062], [10.424, 0.314, 7.557], [0.128, 8.925, 5.591], [2.361, 9.778, 7.366], [5.277, 1.904, 2.174], [5.287, 2.559, 7.844], [7.923, 2.709, 5.346], [8.922, 8.998, 10.926], [11.037, 4.785, 9.716], [3.276, 3.646, 6.011], [7.114, 7.246, 6.883], [5.045, 7.105, 8.663], [1.891, 9.952, 0.601], [3.975, 1.28, 4.568], [9.062, 10.022, 2.459], [4.621, 10.376, 2.572], [3.362, 8.789, 9.727], [9.144, 4.933, 3.035], [6.62, 4.5, 10.063], [0.547, 9.867, 2.785], [9.117, 6.255, 8.459], [9.781, 6.59, 5.778], [7.243, 7.162, 10.021], [0.942, 7.613, 7.599], [2.769, 5.752, 8.153], [9.435, 8.843, 7.755], [1.538, 3.481, 4.103], [8.565, 3.02, 11.089], [0.67, 10.215, 9.395], [10.699, 2.413, 2.391], [7.521, 1.298, 7.364], [7.169, 7.236, 2.165], [4.835, 0.213, 6.865], [7.546, 0.642, 1.239], [6.545, 0.534, 4.483], [0.784, 3.983, 1.015], [5.471, 5.136, 7.078], [6.197, 1.649, 10.211], [7.255, 5.77, 4.616], [10.195, 7.794, 2.858], [5.353, 8.109, 4.216], [5.119, 6.992, 0.609], [9.768, 2.565, 8.744], [6.542, 4.36, 1.908], [2.063, 1.176, 2.356], [6.174, 10.086, 9.291], [4.177, 5.817, 4.234], [3.957, 7.623, 6.22], [1.436, 1.063, 5.922], [1.496, 6.717, 4.703], [0.967, 1.79, 10.454], [8.042, 4.161, 7.815]], "Sn": [[10.115, 9.523, 4.104], [7.581, 10.466, 10.823], [9.482, 7.161, 10.187], [3.16, 7.716, 4.321], [3.778, 4.061, 7.974], [8.615, 6.854, 3.511], [1.308, 3.049, 6.101], [9.344, 0.898, 2.34], [1.552, 3.629, 10.075], [0.278, 9.621, 7.448], [5.607, 6.526, 5.557], [5.364, 8.354, 2.232], [5.082, 0.677, 8.817], [7.463, 3.91, 3.819], [10.545, 0.866, 9.673], [9.278, 1.412, 6.258], [5.389, 8.321, 10.138], [3.678, 3.867, 4.041], [3.037, 11.071, 5.935], [6.072, 1.853, 5.97], [10.13, 4.447, 7.932], [10.618, 9.262, 1.104]]}}, "structure_relaxed_by_dft": {"cubic_cell_side_angstrom": 11.065, "positions_angstrom": {"Ge": [[2.326, 10.207, 10.038], [5.216, 0.689, 3.386], [0.447, 6.739, 6.051], [8.687, 7.832, 6.516], [1.484, 2.849, 2.341]], "Hf": [[2.478, 10.36, 2.472], [3.054, 7.572, 7.994], [6.632, 2.499, 0.944], [7.736, 2.593, 9.087], [9.778, 3.998, 1.243], [6.86, 5.77, 8.431], [6.78, 5.84, 0.604]], "O": [[5.607, 3.381, 4.568], [8.526, 0.608, 9.595], [9.653, 0.418, 4.508], [10.362, 3.041, 6.243], [8.194, 2.605, 2.445], [2.714, 9.704, 4.487], [3.543, 3.785, 9.96], [6.036, 9.384, 0.627], [3.278, 8.194, 2.377], [8.38, 8.537, 4.868], [3.366, 0.499, 9.732], [0.095, 7.719, 10.977], [10.253, 0.144, 0.56], [8.889, 5.763, 0.481], [3.128, 3.66, 2.151], [0.547, 5.067, 6.688], [1.866, 3.056, 8.037], [10.4, 0.311, 7.526], [0.105, 8.869, 5.58], [2.346, 9.749, 7.362], [5.261, 1.906, 2.17], [5.287, 2.547, 7.821], [7.91, 2.701, 5.325], [8.912, 8.973, 10.89], [10.994, 4.775, 9.681], [3.273, 3.643, 5.987], [7.068, 7.234, 6.874], [5.019, 7.068, 8.651], [1.859, 9.923, 0.612], [3.998, 1.27, 4.581], [9.02, 9.984, 2.436], [4.616, 10.342, 2.561], [3.35, 8.767, 9.715], [9.139, 4.92, 3.032], [6.585, 4.482, 10.052], [0.543, 9.866, 2.79], [9.072, 6.231, 8.431], [9.725, 6.556, 5.75], [7.216, 7.15, 9.996], [0.925, 7.585, 7.588], [2.73, 5.717, 8.169], [9.402, 8.814, 7.756], [1.532, 3.478, 4.08], [8.543, 3.009, 11.038], [0.65, 10.178, 9.383], [10.678, 2.396, 2.364], [7.496, 1.268, 7.334], [7.161, 7.229, 2.163], [4.823, 0.188, 6.857], [7.519, 0.652, 1.236], [6.564, 0.522, 4.466], [0.783, 3.991, 1.003], [5.448, 5.113, 7.057], [6.179, 1.632, 10.182], [7.227, 5.758, 4.604], [10.186, 7.766, 2.851], [5.343, 8.103, 4.219], [5.087, 6.976, 0.615], [9.738, 2.554, 8.697], [6.525, 4.358, 1.918], [2.094, 1.182, 2.358], [6.151, 10.053, 9.265], [4.179, 5.802, 4.195], [3.915, 7.575, 6.212], [1.439, 1.072, 5.895], [1.483, 6.682, 4.67], [0.973, 1.799, 10.426], [8.003, 4.146, 7.783]], "Sn": [[10.078, 9.495, 4.083], [7.563, 10.437, 10.797], [9.461, 7.141, 10.154], [3.143, 7.68, 4.302], [3.777, 4.053, 7.946], [8.608, 6.828, 3.514], [1.304, 3.058, 6.073], [9.313, 0.896, 2.332], [1.563, 3.643, 10.044], [0.268, 9.59, 7.434], [5.584, 6.51, 5.544], [5.351, 8.329, 2.235], [5.069, 0.673, 8.793], [7.458, 3.903, 3.813], [10.518, 0.877, 9.651], [9.253, 1.405, 6.235], [5.373, 8.301, 10.113], [3.681, 3.852, 4.014], [3.029, 11.035, 5.93], [6.053, 1.843, 5.945], [10.091, 4.434, 7.897], [10.618, 9.244, 1.09]]}}, "run_times": ["melt and quench on the learned potential PET-MAD-S 1.6 (with VASP's single points, to correct its pressure), 6 runs (99 to 102 atoms): 3,122 to 4,733 s each on 16 vCPUs (AMD EPYC).", "r²SCAN+rVV10 relaxation in VASP, 6 runs (99 to 102 atoms): 658 to 5,388 s each on 16 vCPUs (AMD EPYC, Intel Xeon).", "r²SCAN response to a field in VASP, 4 runs (99 to 102 atoms): 1,119 to 2,655 s each on 16 vCPUs (AMD EPYC, Intel Xeon).", "r²SCAN+rVV10 force constants in VASP, 4 runs (99 to 102 atoms): 1,283 to 1,520 s each on 16 vCPUs (AMD EPYC, Intel Xeon).", "r²SCAN+rVV10 elastic constants in VASP, 6 runs (99 to 102 atoms): 2,081 to 3,079 s each on 16 vCPUs (AMD EPYC, Intel Xeon).", "HSE06 levels in VASP, 4 runs (99 to 102 atoms): 302 to 406 s each on 16 vCPUs (AMD EPYC).", "r²SCAN optical spectrum in VASP, 4 runs (99 to 102 atoms): 1,898 to 2,774 s each on 16 vCPUs (AMD EPYC, Intel Xeon)."]}